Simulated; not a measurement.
{"material": "Si₀.₅Ge₀.₅/Ge₀.₈₇₅Sn₀.₁₂₅ on Ge(001)", "family": "junctions of silicon, germanium and tin", "design": {"substrate": "Ge", "face": "001", "first": "Si0.5Ge0.5", "second": "Ge0.875Sn0.125"}, "junction": "Si₀.₅Ge₀.₅/Ge₀.₈₇₅Sn₀.₁₂₅ on Ge(001)", "substrate": "Ge", "face": "001", "method": "VASP 6.6.1, with our DFT code for larger cells. Each layer is strained to the substrate's lattice and relaxed in r²SCAN+rVV10. Its band edges are HSE06's, plus the shift that spin–orbit coupling gives the valence edge in r²SCAN. A superlattice of the two, relaxed in r²SCAN, lines them up. An alloy's conduction edge is the centre of its lowest unfolded valley. An alloy's valence edge comes from the centre of its cell's three top levels, split again by the standard three-band formula, with its parents' calculated splitting under this strain and the cell's own strength of spin–orbit coupling. For both layers, our DFT code then relaxed the small cell and several random ones of 256 atoms in r²SCAN+rVV10, under the same strain, and calculated their levels in HSE06. The random cells' mean edges take the place of the small cell's. They are lined up with that cell by the mean potential at their atoms. The two programs' energies are matched at the small cell's highest filled and lowest empty levels, and our DFT code's unfolded weights are scaled to match VASP's in the small cell. The superlattice, the spin–orbit shift and the structures that are shown are the small cell's. In each random cell, the top levels that the strain leaves within 0.1 eV of the highest are averaged and split again, and a valley's centre leaves out levels over 1 eV above its median.", "check_against_measurements": {"summary": "Against 19 measured junctions on (001), the barrier for holes missed by 0.10 eV on average, which passed narrowly. Most were measured by only one laboratory each, 17 have pure silicon as one side, and only three differ in tin, by up to 10%. The four barriers for electrons all join silicon to alloys with at most 35% germanium, so those in germanium-rich or tin alloys are unchecked, as are junctions of germanium with its tin alloys, the (110) face and the gaps.", "properties": {"barrier for holes": {"bar": "met", "least_change_taken_as_resolved": "0.2 eV"}, "barrier for electrons": {"bar": "missed, with only four measured junctions against the six needed, though those were 0.05 eV off on average", "least_change_taken_as_resolved": "0.2 eV"}}}, "limits": "The atoms are at rest and the interfaces abrupt. Each layer is taken as coherent and uniform, whether or not it could be grown so. This method's gaps are mostly too small, by up to about 0.3 eV in cubic III–V compounds, 0.5 in cubic II–VI ones and 0.9 in ZnO, so it can close a narrow gap that is really open. The random cells' standard errors are only from the scatter between them, and their edges aren't known to have converged with their size. A widely spread valley's centre is only a rough stand-in for a band edge, since real states lie below it. It depends a little on how the two programs' energies are matched, and on how far up its levels are counted. Alloys of very unlike anions can have partly localised states above their valence edge. The check against measurements was made without the larger cells, so it doesn't test that step.", "definition": "A barrier is the step in energy that a carrier meets in passing from the first layer into the second, as the mean of the superlattice's two interfaces. For electrons it is the second layer's conduction edge less the first's, and for holes the first layer's valence edge less the second's.", "barriers_eV": {"HSE06": {"electrons": 0.291, "holes": -0.403}, "HSE06 with spin–orbit coupling": {"electrons": 0.291, "holes": -0.503}}, "alignment_as_calculated": "of type II, with electrons in the first layer and holes in the second, whose edges lie 0.17 eV apart (within the method's error of touching)", "first_layer": {"material": "Si0.5Ge0.5", "cell": "one special quasirandom structure of 32 atoms, and 4 random cells of 256 for its edges", "unstrained_a_by_Vegards_law_A": 5.541, "mean_strain_in_plane_percent": 1.97, "strain_along_growth_axis_percent": -1.7, "mean_tensile_stress_in_plane_GPa": 3.3, "mean_bond_lengths_A": {"Ge–Ge": 2.46, "Si–Ge": 2.417, "Si–Si": 2.378}, "band_gap_eV": {"HSE06": 0.692, "HSE06 with spin–orbit coupling": 0.673}, "standard_errors_of_the_random_cells_mean_eV": {"valence_edge": 0.002, "conduction_edge": 0.001, "gap": 0.002}, "HSE06_valleys_above_conduction_edge_eV": {"Δ": [0.32, 0.32, 0.0], "X": [0.44, 0.44, 0.19], "L": [0.47, 0.47, 0.47, 0.47], "Γ": [1.33]}, "splitting_of_top_two_valence_bands_from_its_parents_under_this_strain_eV": 0.217, "small_cells_own_highest_level_above_the_valence_edge_eV": -0.017, "structure_before_relaxing": {"cell_A": [[7.99, 0.0, 0.0], [0.0, 7.99, 0.0], [0.0, 0.0, 10.881]], "symbols": ["Ge", "Si", "Ge", "Ge", "Ge", "Ge", "Si", "Ge", "Si", "Si", "Si", "Ge", "Si", "Ge", "Ge", "Ge", "Ge", "Si", "Si", "Si", "Ge", "Ge", "Ge", "Si", "Si", "Si", "Ge", "Si", "Si", "Ge", "Si", "Si"], "positions_A": [[0.0, 0.0, 0.68], [1.998, 0.0, 2.04], [1.998, 1.998, 3.4], [0.0, 1.998, 4.76], [0.0, 0.0, 6.121], [1.998, 0.0, 7.481], [1.998, 1.998, 8.841], [0.0, 1.998, 10.201], [0.0, 3.995, 0.68], [1.998, 3.995, 2.04], [1.998, 5.993, 3.4], [0.0, 5.993, 4.76], [0.0, 3.995, 6.121], [1.998, 3.995, 7.481], [1.998, 5.993, 8.841], [0.0, 5.993, 10.201], [3.995, 0.0, 0.68], [5.993, 0.0, 2.04], [5.993, 1.998, 3.4], [3.995, 1.998, 4.76], [3.995, 0.0, 6.121], [5.993, 0.0, 7.481], [5.993, 1.998, 8.841], [3.995, 1.998, 10.201], [3.995, 3.995, 0.68], [5.993, 3.995, 2.04], [5.993, 5.993, 3.4], [3.995, 5.993, 4.76], [3.995, 3.995, 6.121], [5.993, 3.995, 7.481], [5.993, 5.993, 8.841], [3.995, 5.993, 10.201]]}, "structure_after_relaxing": {"cell_A": [[7.99, 0.0, 0.0], [0.0, 7.99, 0.0], [0.0, 0.0, 10.894]], "symbols": ["Ge", "Si", "Ge", "Ge", "Ge", "Ge", "Si", "Ge", "Si", "Si", "Si", "Ge", "Si", "Ge", "Ge", "Ge", "Ge", "Si", "Si", "Si", "Ge", "Ge", "Ge", "Si", "Si", "Si", "Ge", "Si", "Si", "Ge", "Si", "Si"], "positions_A": [[0.0, 0.0, 0.74], [2.014, -0.028, 2.07], [2.028, 2.013, 3.378], [-0.031, 2.029, 4.745], [0.0, -0.0, 6.132], [2.016, 0.031, 7.519], [2.029, 2.015, 8.878], [0.031, 2.028, 10.237], [-0.0, 3.995, 0.733], [2.012, 4.024, 2.015], [2.029, 5.978, 3.378], [0.031, 5.961, 4.745], [0.0, 3.995, 6.128], [2.013, 3.964, 7.46], [2.028, 5.976, 8.878], [-0.031, 5.962, 10.237], [3.995, -0.0, 0.68], [5.976, 0.028, 2.07], [5.962, 2.013, 3.378], [4.023, 2.028, 4.743], [3.995, -0.0, 6.072], [5.975, -0.031, 7.519], [5.962, 2.015, 8.878], [3.966, 2.028, 10.234], [3.995, 3.995, 0.679], [5.978, 3.966, 2.015], [5.962, 5.977, 3.378], [3.967, 5.962, 4.743], [3.995, 3.995, 6.073], [5.977, 4.026, 7.46], [5.962, 5.976, 8.878], [4.024, 5.962, 10.234]]}}, "second_layer": {"material": "Ge0.875Sn0.125", "cell": "one special quasirandom structure of 32 atoms, and 4 random cells of 256 for its edges", "unstrained_a_by_Vegards_law_A": 5.761, "mean_strain_in_plane_percent": -1.93, "strain_along_growth_axis_percent": 1.65, "mean_tensile_stress_in_plane_GPa": -2.8, "mean_bond_lengths_A": {"Ge–Ge": 2.447, "Ge–Sn": 2.571, "Sn–Sn": 2.697}, "band_gap_eV": {"HSE06": 0.58, "HSE06 with spin–orbit coupling": 0.461}, "standard_errors_of_the_random_cells_mean_eV": {"valence_edge": 0.002, "conduction_edge": 0.005, "gap": 0.006}, "HSE06_valleys_above_conduction_edge_eV": {"Γ": [0.0], "L": [0.01, 0.01, 0.01, 0.01], "Δ": [0.17, 0.17, 0.5], "X": [0.35, 0.35, 0.64]}, "splitting_of_top_two_valence_bands_from_its_parents_under_this_strain_eV": 0.136, "small_cells_own_highest_level_above_the_valence_edge_eV": 0.048, "structure_before_relaxing": {"cell_A": [[7.99, 0.0, 0.0], [0.0, 7.99, 0.0], [0.0, 0.0, 11.735]], "symbols": ["Ge", "Ge", "Ge", "Ge", "Ge", "Ge", "Ge", "Ge", "Ge", "Ge", "Ge", "Ge", "Ge", "Ge", "Ge", "Ge", "Ge", "Ge", "Ge", "Sn", "Ge", "Sn", "Ge", "Sn", "Ge", "Ge", "Ge", "Ge", "Ge", "Ge", "Sn", "Ge"], "positions_A": [[0.0, 0.0, 0.733], [1.998, 0.0, 2.2], [1.998, 1.998, 3.667], [0.0, 1.998, 5.134], [0.0, 0.0, 6.601], [1.998, 0.0, 8.068], [1.998, 1.998, 9.534], [0.0, 1.998, 11.001], [0.0, 3.995, 0.733], [1.998, 3.995, 2.2], [1.998, 5.993, 3.667], [0.0, 5.993, 5.134], [0.0, 3.995, 6.601], [1.998, 3.995, 8.068], [1.998, 5.993, 9.534], [0.0, 5.993, 11.001], [3.995, 0.0, 0.733], [5.993, 0.0, 2.2], [5.993, 1.998, 3.667], [3.995, 1.998, 5.134], [3.995, 0.0, 6.601], [5.993, 0.0, 8.068], [5.993, 1.998, 9.534], [3.995, 1.998, 11.001], [3.995, 3.995, 0.733], [5.993, 3.995, 2.2], [5.993, 5.993, 3.667], [3.995, 5.993, 5.134], [3.995, 3.995, 6.601], [5.993, 3.995, 8.068], [5.993, 5.993, 9.534], [3.995, 5.993, 11.001]]}, "structure_after_relaxing": {"cell_A": [[7.99, 0.0, 0.0], [0.0, 7.99, 0.0], [0.0, 0.0, 11.712]], "symbols": ["Ge", "Ge", "Ge", "Ge", "Ge", "Ge", "Ge", "Ge", "Ge", "Ge", "Ge", "Ge", "Ge", "Ge", "Ge", "Ge", "Ge", "Ge", "Ge", "Sn", "Ge", "Sn", "Ge", "Sn", "Ge", "Ge", "Ge", "Ge", "Ge", "Ge", "Sn", "Ge"], "positions_A": [[0.02, 0.006, 0.732], [1.967, -0.015, 2.223], [1.915, 2.012, 3.563], [0.033, 2.015, 5.069], [0.098, -0.003, 6.455], [1.953, -0.037, 8.044], [1.918, 1.993, 9.43], [0.024, 2.018, 10.984], [0.035, 3.998, 0.75], [1.966, 4.008, 2.219], [1.982, 5.972, 3.661], [0.018, 5.975, 5.095], [0.021, 4.0, 6.54], [1.968, 4.025, 8.056], [1.974, 5.991, 9.549], [0.099, 5.985, 11.084], [3.979, -0.062, 0.837], [6.026, -0.032, 2.197], [6.079, 1.995, 3.583], [3.969, 2.009, 5.083], [3.879, -0.085, 6.565], [6.019, 0.05, 7.967], [6.087, 2.092, 9.501], [3.985, 2.011, 10.991], [3.965, 4.057, 0.856], [6.026, 4.023, 2.197], [6.011, 5.99, 3.683], [3.978, 5.966, 5.108], [3.983, 4.06, 6.649], [6.031, 3.966, 7.98], [5.994, 5.922, 9.635], [3.88, 5.98, 11.099]]}}, "superlattice_before_relaxing": {"cell_A": [[7.99, 0.0, 0.0], [0.0, 7.99, 0.0], [0.0, 0.0, 33.909]], "symbols": ["Ge", "Si", "Ge", "Ge", "Ge", "Ge", "Si", "Ge", "Si", "Si", "Si", "Ge", "Si", "Ge", "Ge", "Ge", "Ge", "Si", "Si", "Si", "Ge", "Ge", "Ge", "Si", "Si", "Si", "Ge", "Si", "Si", "Ge", "Si", "Si", "Ge", "Si", "Ge", "Ge", "Si", "Si", "Si", "Ge", "Ge", "Si", "Si", "Si", "Si", "Si", "Ge", "Si", "Ge", "Ge", "Ge", "Ge", "Ge", "Ge", "Ge", "Ge", "Ge", "Ge", "Ge", "Ge", "Ge", "Ge", "Ge", "Ge", "Ge", "Ge", "Ge", "Sn", "Ge", "Sn", "Ge", "Sn", "Ge", "Ge", "Ge", "Ge", "Ge", "Ge", "Sn", "Ge", "Ge", "Ge", "Ge", "Ge", "Ge", "Ge", "Ge", "Ge", "Ge", "Ge", "Ge", "Sn", "Ge", "Ge", "Ge", "Ge"], "positions_A": [[0.0, 0.0, 0.74], [2.014, 7.962, 2.07], [2.028, 2.013, 3.378], [7.959, 2.029, 4.745], [0.0, 7.99, 6.132], [2.016, 0.031, 7.519], [2.029, 2.015, 8.878], [0.031, 2.028, 10.237], [0.0, 3.995, 0.733], [2.012, 4.024, 2.015], [2.029, 5.978, 3.378], [0.031, 5.961, 4.745], [0.0, 3.995, 6.128], [2.013, 3.964, 7.46], [2.028, 5.976, 8.878], [7.959, 5.962, 10.237], [3.995, 7.99, 0.68], [5.976, 0.028, 2.07], [5.962, 2.013, 3.378], [4.023, 2.028, 4.743], [3.995, 0.0, 6.072], [5.975, 7.96, 7.519], [5.962, 2.015, 8.878], [3.966, 2.028, 10.234], [3.995, 3.995, 0.679], [5.978, 3.966, 2.015], [5.962, 5.977, 3.378], [3.967, 5.962, 4.743], [3.995, 3.995, 6.073], [5.977, 4.026, 7.46], [5.962, 5.976, 8.878], [4.024, 5.962, 10.234], [0.0, 0.0, 11.634], [2.014, 7.962, 12.964], [2.028, 2.013, 14.272], [7.959, 2.029, 15.639], [0.0, 3.995, 11.627], [2.012, 4.024, 12.91], [2.029, 5.978, 14.272], [0.031, 5.961, 15.639], [3.995, 7.99, 11.574], [5.976, 0.028, 12.964], [5.962, 2.013, 14.272], [4.023, 2.028, 15.637], [3.995, 3.995, 11.573], [5.978, 3.966, 12.91], [5.962, 5.977, 14.272], [3.967, 5.962, 15.637], [0.02, 0.006, 17.074], [1.967, 7.975, 18.564], [1.915, 2.012, 19.905], [0.033, 2.015, 21.41], [0.098, 7.987, 22.796], [1.953, 7.953, 24.385], [1.918, 1.993, 25.771], [0.024, 2.018, 27.326], [0.035, 3.998, 17.091], [1.966, 4.008, 18.56], [1.982, 5.972, 20.003], [0.018, 5.975, 21.436], [0.021, 4.0, 22.882], [1.968, 4.025, 24.397], [1.974, 5.991, 25.891], [0.099, 5.985, 27.426], [3.979, 7.928, 17.178], [6.026, 7.958, 18.538], [6.079, 1.995, 19.924], [3.969, 2.009, 21.425], [3.879, 7.906, 22.906], [6.019, 0.05, 24.308], [6.087, 2.092, 25.842], [3.985, 2.011, 27.332], [3.965, 4.057, 17.197], [6.026, 4.023, 18.538], [6.011, 5.99, 20.024], [3.978, 5.966, 21.449], [3.983, 4.06, 22.99], [6.031, 3.966, 24.321], [5.994, 5.922, 25.977], [3.88, 5.98, 27.441], [0.02, 0.006, 28.785], [1.967, 7.975, 30.276], [1.915, 2.012, 31.616], [0.033, 2.015, 33.122], [0.035, 3.998, 28.803], [1.966, 4.008, 30.272], [1.982, 5.972, 31.714], [0.018, 5.975, 33.148], [3.979, 7.928, 28.89], [6.026, 7.958, 30.249], [6.079, 1.995, 31.636], [3.969, 2.009, 33.136], [3.965, 4.057, 28.909], [6.026, 4.023, 30.249], [6.011, 5.99, 31.735], [3.978, 5.966, 33.161]]}, "superlattice_after_relaxing": {"cell_A": [[7.99, 0.0, 0.0], [0.0, 7.99, 0.0], [0.0, 0.0, 33.909]], "symbols": ["Ge", "Si", "Ge", "Ge", "Ge", "Ge", "Si", "Ge", "Si", "Si", "Si", "Ge", "Si", "Ge", "Ge", "Ge", "Ge", "Si", "Si", "Si", "Ge", "Ge", "Ge", "Si", "Si", "Si", "Ge", "Si", "Si", "Ge", "Si", "Si", "Ge", "Si", "Ge", "Ge", "Si", "Si", "Si", "Ge", "Ge", "Si", "Si", "Si", "Si", "Si", "Ge", "Si", "Ge", "Ge", "Ge", "Ge", "Ge", "Ge", "Ge", "Ge", "Ge", "Ge", "Ge", "Ge", "Ge", "Ge", "Ge", "Ge", "Ge", "Ge", "Ge", "Sn", "Ge", "Sn", "Ge", "Sn", "Ge", "Ge", "Ge", "Ge", "Ge", "Ge", "Sn", "Ge", "Ge", "Ge", "Ge", "Ge", "Ge", "Ge", "Ge", "Ge", "Ge", "Ge", "Ge", "Sn", "Ge", "Ge", "Ge", "Ge"], "positions_A": [[-0.011, 0.006, 0.688], [1.992, 7.953, 2.06], [2.027, 2.017, 3.359], [7.959, 2.032, 4.74], [0.003, 8.002, 6.151], [2.021, 0.036, 7.538], [2.034, 2.018, 8.902], [0.035, 2.032, 10.266], [-0.007, 3.995, 0.664], [1.991, 4.038, 1.996], [2.0, 5.978, 3.382], [0.039, 5.962, 4.788], [0.003, 3.987, 6.147], [2.018, 3.959, 7.475], [2.03, 5.973, 8.898], [7.961, 5.958, 10.267], [4.004, 7.899, 0.737], [5.997, 0.006, 2.078], [5.964, 2.018, 3.356], [4.026, 2.031, 4.729], [3.995, 0.002, 6.073], [5.973, 7.962, 7.536], [5.961, 2.017, 8.903], [3.967, 2.032, 10.262], [4.001, 4.09, 0.716], [5.998, 3.995, 2.008], [5.994, 5.977, 3.407], [3.964, 5.962, 4.731], [3.995, 3.996, 6.071], [5.975, 4.024, 7.473], [5.962, 5.973, 8.899], [4.025, 5.958, 10.263], [0.004, 0.001, 11.663], [2.022, 7.961, 12.996], [2.033, 2.002, 14.325], [7.96, 1.995, 15.695], [0.003, 3.993, 11.672], [2.02, 4.022, 12.962], [2.043, 5.985, 14.318], [0.018, 5.991, 15.639], [3.995, 7.993, 11.596], [5.973, 0.034, 12.984], [5.961, 1.998, 14.323], [4.027, 1.996, 15.701], [3.996, 3.991, 11.611], [5.976, 3.959, 12.956], [5.951, 5.989, 14.291], [3.984, 5.99, 15.695], [-0.003, -0.034, 17.087], [1.996, 7.967, 18.499], [1.919, 2.022, 19.829], [0.048, 2.017, 21.368], [0.104, 7.98, 22.752], [1.946, 7.951, 24.364], [1.914, 1.991, 25.752], [0.028, 2.018, 27.315], [-0.016, 4.024, 17.076], [1.993, 4.015, 18.452], [2.017, 5.962, 19.938], [0.027, 5.97, 21.368], [0.026, 4.004, 22.845], [1.964, 4.026, 24.379], [1.971, 5.991, 25.876], [0.103, 5.983, 27.419], [4.004, 7.987, 17.073], [6.002, 7.963, 18.523], [6.076, 1.992, 19.913], [3.953, 2.011, 21.393], [3.871, 7.91, 22.884], [6.022, 0.05, 24.279], [6.088, 2.091, 25.827], [3.98, 2.011, 27.323], [4.014, 3.994, 17.064], [6.0, 4.014, 18.526], [5.978, 5.988, 19.996], [3.972, 5.962, 21.44], [3.979, 4.054, 22.974], [6.034, 3.967, 24.299], [5.991, 5.923, 25.967], [3.872, 5.978, 27.439], [0.022, 0.007, 28.778], [1.958, 7.981, 30.289], [1.905, 1.991, 31.678], [-0.015, 2.022, 33.16], [0.047, 3.994, 28.803], [1.958, 4.002, 30.32], [1.967, 5.996, 31.752], [-0.013, 5.974, 33.193], [3.972, 7.93, 28.892], [6.029, 7.959, 30.241], [6.081, 2.003, 31.614], [4.007, 2.016, 33.152], [3.946, 4.053, 28.916], [6.028, 4.025, 30.227], [6.022, 5.985, 31.716], [4.007, 5.973, 33.144]]}, "run_times": ["r²SCAN+rVV10 relaxation of the 32-atom cell in our DFT code, 2 runs (32 atoms): 17 to 19 s each on 16 vCPUs (AMD EPYC).", "HSE06 levels of the 32-atom cell in our DFT code, 2 runs (32 atoms): 21 to 31 s each on 16 vCPUs (Intel Xeon).", "r²SCAN+rVV10 relaxation of a random cell of 256 atoms in our DFT code, 8 runs (256 atoms): 145 to 317 s each on 32 vCPUs (AMD EPYC, Intel Xeon).", "HSE06 levels of a random cell of 256 atoms in our DFT code, 8 runs (256 atoms): 17 to 32 s each on one H200."]}